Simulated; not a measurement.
{"formula": "Ti4AuSnC2", "space_group": "P-6m2", "property": "Mössbauer parameters", "of": {"nucleus": "119Sn"}, "method": {"name": "r²SCAN", "program": "dft", "known_error": "In our tests its isomer shifts missed 27 measured ones by 0.12 mm/s on average, and its splittings were typically a quarter off, and too large for tin(II)."}, "notes": ["The parameters are for atoms at rest. Velocities are for the γ ray of 23.87 keV. The splitting has the sign of eQVzz, for the excited level's tabulated quadrupole moment Q of −132 mb (Stone, IAEA, INDC(NDS)-0833, 2021).", "The isomer shift is against CaSnO₃ or SnO₂, from the density at the nucleus by a straight line that is fitted to the measured shifts of 27 sites. How well it ranks similar crystals hasn't been tested.", "Spin–orbit coupling is left out, which can move the gradients at and beside Au and Sn. In our tests it moved some heavy elements' by next to nothing, and Bi's in Bi₂Se₃ by over half."], "structure": {"cell": {"a": 3.115, "c": 13.671}, "sites": [["Ti", "2g", 0, 0, 0.3289], ["Ti", "2h", "1/3", "2/3", 0.1624], ["Au", "1a", 0, 0, 0], ["Sn", "1d", "1/3", "2/3", 0.5], ["C", "2i", "2/3", "1/3", 0.246]], "relaxed_in": "r²SCAN", "starting_structure": "a calculated one from the Open Quantum Materials Database"}, "values": {"sites": {"Sn": {"isomer_shift_mm_per_s": 2.03, "quadrupole_splitting_mm_per_s": 2.43, "Vzz_1e21_V_per_m2": -29.3, "asymmetry": 0, "Vzz_axis": "along c"}}}, "ground_state": {"method": "r²SCAN", "program": "dft", "energy_above_hull_meV_per_atom": 26, "magnetic_order": "none"}, "notes_on_the_results": {"notes": ["By Löwdin's projections, Sn's valence shell holds 1.44 s and 2.94 p electrons, of which the p orbital along the axis of Vzz holds 1.26 electrons, and the two across it 0.84 each on average. These counts move charge from anions to cations, so they compare only between sites with like neighbours, and to about 0.03 electron. In our tests such counts followed large changes of a gradient, but not always those of about 10%. In a few test crystals an s electron was worth about +3.6 mm/s of shift, and a p electron −0.4."]}, "run_times": {"this_property": ["r²SCAN single point with electric field gradients (8 atoms, 4,056 k-points): 17 s on 16 vCPUs (AMD EPYC).", "r²SCAN single point with electric field gradients (8 atoms, 2,000 k-points): 31 s on 4 vCPUs (AMD EPYC).", "r²SCAN single point (8 atoms, 1,024 k-points): 24 s on 4 vCPUs (AMD EPYC).", "Together these used 8.2 vCPU-minutes."]}}